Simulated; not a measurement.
{"formula": "CsCuZrBr6", "space_group": "C2", "property": "orbital make-up of the electronic states", "method": {"name": "r²SCAN+rVV10, with Löwdin's projections of the states", "program": "our DFT code", "known_error": "In our tests on 61 crystals, our DFT code and VASP agreed within 0.05 eV on a centre and 1 point on a share nine times in ten, but another choice of orbitals often changes a share by 10 to 60% of itself, and typically moves a centre by 0.1 eV, or by 0.3 for an early metal's d and 0.7 for a metal's p."}, "notes": ["Our DFT code projects the states on free atoms' orbitals, made orthogonal by Löwdin's method, and our own script averages over energy, so counts and shares are approximate.", "A shell's centre is the mean energy of the middle 80% of its filled states, over all its element's atoms, and its marks are the means around their 10% and 90% points. Its count includes its share of the bonds, so a formally empty shell has one too.", "Energies are from the valence-band top, and states are counted down to −12 eV, or −17 for Cs 5p, Zr 4d and Br 4p. A shell may have gaps between its marks, so its centre is a mean and needn't be a level. Weight in a distant band can pull a mark far out, and the centre too.", "The shares of the highest filled and the lowest empty state are means over any states that are degenerate with them. Those within 0.3 eV can differ, since a flatter band nearby can outweigh that state.", "The rest of the states lies in shells that aren't named, such as most elements' outer s, or in no orbital, as between the atoms. Most metals' empty p shells aren't projected on, so their neighbours' counts and shares take in part of that weight.", "The empty d shell of Cs isn't projected on, so the other atoms' shares take in part of that weight.", "These states are calculated without spin–orbit coupling, which would split Br 4p and Cs 5p.", "The remaining notes are on the crystal's structure and ground state.", "r²SCAN binds monovalent Cu in halides too weakly against divalent Cu and the metal, by 0.3 to 0.5 eV for each Cu atom in our tests against measurement. So it makes the real CuCl, CuBr and CuI unstable, and halides with less Cu too stable.", "r²SCAN+rVV10 puts Cu's and Ag's filled d levels too high, so such a compound's gap is typically 1 to 2 eV too narrow, and can close."], "structure": {"cell": {"a": 6.34, "b": 12.733, "c": 7.959, "beta": 94.09}, "sites": [["Cs", "2a", 0, 0, 0], ["Cu", "2b", 0, 0.4849, 0.5], ["Zr", "2b", 0, 0.7288, 0.5], ["Br", "4c", 0.2272, 0.589, 0.3443], ["Br", "4c", 0.2353, 0.8719, 0.3517], ["Br", "4c", 0.2388, 0.238, 0.2324]], "relaxed_in": "r²SCAN+rVV10", "starting_structure": "a calculated one from the Alexandria database"}, "values": {"filled_shells": {"Cs 5p": {"electrons_per_atom": 6.0, "centre_eV": -7.89, "lower_mark_eV": -7.9, "upper_mark_eV": -7.8}, "Cu 3d": {"electrons_per_atom": 9.8, "centre_eV": -0.9, "lower_mark_eV": -3.1, "upper_mark_eV": -0.1}, "Zr 4d": {"electrons_per_atom": 2.5, "centre_eV": null, "lower_mark_eV": null, "upper_mark_eV": -1.4}, "Br 4p": {"electrons_per_atom": 5.4, "centre_eV": -2.71, "lower_mark_eV": -4.2, "upper_mark_eV": -1.2}}, "shares_within_0.3_eV_of_the_valence_band_top_percent": {"Cu 3d": 64, "Br 4p": 32, "Zr 4d": 1, "the rest": 2}, "shares_within_0.3_eV_of_the_conduction_band_bottom_percent": {"Zr 4d": 76, "Br 4p": 17, "Cu 3d": 2, "the rest": 5}, "shares_of_the_highest_filled_state_percent": {"Cu 3d": 61, "Br 4p": 37, "Zr 4d": 1, "the rest": 2}, "shares_of_the_lowest_empty_state_percent": {"Zr 4d": 77, "Br 4p": 15, "Cu 3d": 2, "the rest": 6}}, "ground_state": {"method": "r²SCAN+rVV10", "program": "our DFT code", "energy_above_hull_meV_per_atom": 71, "magnetic_order": "none"}, "notes_on_the_results": {"notes": ["Part of Zr 4d lies far down, among the s bands, which pull its lower mark down to −10.4 eV, and can pull its centre too, which comes out at −3.62 eV, so neither is given as a value.", "The highest energy at which Cs 5p holds most of the states is −7.84 eV, and the next band begins 2.90 eV above that."]}, "run_times": {"this_property": ["Our DFT code, r²SCAN+rVV10 single point with density of states (9 atoms, 100 k-points, 700-point k-mesh for the density of states): 25 s on 16 vCPUs (AMD EPYC)."]}}